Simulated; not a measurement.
{"formula": "AsP", "space_group": "R-3m", "property": "Bader charges", "method": {"name": "r²SCAN+rVV10, with Bader's analysis of the density", "program": "our DFT code", "known_error": "In our tests on over 100 crystals, our DFT code's and VASP's mean charges of an element differed by 0.01 e in the median, and by about 0.3 e at most, in perchlorates, where our DFT code's match a calculation with all the electrons."}, "notes": ["A Bader charge is not an oxidation state: in a salt it's usually smaller, and in an alloy it also counts how the atoms share the space.", "Our own script averages the atoms' charges, and gives any maximum of the density on a bond between two like atoms of a non-metal or metalloid to those atoms.", "Electrons between the atoms, as in an electride, count as an atom's unless the density has a maximum there."], "caution": "The crystal's structure or ground state is in some doubt; see the notes after the results.", "values": {"mean_charges_e": {"As": 0.13, "P": -0.13}, "mean_basin_volumes_Å3": {"As": 23.8, "P": 17.0}}, "structure": {"cell": {"a": 3.534, "c": 22.62}, "sites": [["As", "6c", 0, 0, 0.0962], ["P", "6c", 0, 0, 0.3743]], "relaxed_in": "r²SCAN+rVV10", "starting_structure": "a calculated one from the Alexandria database"}, "ground_state": {"method": "r²SCAN+rVV10", "program": "our DFT code", "energy_above_hull_meV_per_atom": 47, "magnetic_order": "none"}, "notes_on_the_results": {"notes": ["The remaining notes are on the crystal's structure and ground state.", "Another structure of this formula, one from the Materials Project in space group C2/m, lies 22 meV per atom below the crystal."]}, "run_times": {"this_property": ["Our DFT code, r²SCAN+rVV10 single point with Bader charges (4 atoms, 2,700 k-points): 20 s on 4 vCPUs (AMD EPYC)."]}}